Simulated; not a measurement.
{"formula": "C9H13N5O3", "space_group": "P-1", "property": "orbital make-up of the electronic states", "method": {"name": "r²SCAN+rVV10, with Löwdin's projections of the states", "program": "our DFT code", "known_error": "In our tests on 61 crystals, our DFT code and VASP agreed within 0.05 eV on a centre and 1 point on a share nine times in ten, but another choice of orbitals often changes a share by 10 to 60% of itself, and typically moves a centre by 0.1 eV, or by 0.3 for an early metal's d and 0.7 for a metal's p."}, "notes": ["Our DFT code projects the states on free atoms' orbitals, made orthogonal by Löwdin's method, and our own script averages over energy, so counts and shares are approximate.", "A shell's centre is the mean energy of the middle 80% of its filled states, over all its element's atoms, and its marks are the means around their 10% and 90% points. Its count includes its share of the bonds, so a formally empty shell has one too.", "Energies are from the valence-band top, and states are counted down to −12 eV. A shell may have gaps between its marks, so its centre is a mean and needn't be a level. Weight in a distant band can pull a mark far out, and the centre too.", "The shares of the highest filled and the lowest empty state are means over any states that are degenerate with them. Those within 0.3 eV can differ, since a flatter band nearby can outweigh that state.", "The rest of the states lies in shells that aren't named, such as most elements' outer s, or in no orbital, as between the atoms.", "The remaining notes are on the crystal's structure and ground state.", "In a crystal of molecules, the gap in r²SCAN+rVV10 was typically 35 to 45% narrower than by G₀W₀ in our tests."], "caution": "Some of these results are doubtful; see the notes after them.", "structure": {"cell": {"a": 7.31, "b": 8.296, "c": 8.886, "alpha": 89.92, "beta": 92.26, "gamma": 109.05}, "sites": [["C", "2i", 0.0868, 0.3304, 0.0219], ["C", "2i", 0.1047, 0.3597, 0.7572], ["C", "2i", 0.134, 0.3653, 0.2585], ["C", "2i", 0.1571, 0.8771, 0.1408], ["C", "2i", 0.2388, 0.4803, 0.045], ["C", "2i", 0.2465, 0.0029, 0.5428], ["C", "2i", 0.3335, 0.5836, 0.9256], ["C", "2i", 0.3411, 0.6011, 0.6492], ["C", "2i", 0.3618, 0.1172, 0.6671], ["H", "2i", 0.121, 0.3496, 0.3791], ["H", "2i", 0.1218, 0.9948, 0.129], ["H", "2i", 0.1069, 0.9199, 0.5779], ["H", "2i", 0.2175, 0.8715, 0.2534], ["H", "2i", 0.2047, 0.9605, 0.8257], ["H", "2i", 0.2257, 0.0809, 0.4492], ["H", "2i", 0.2281, 0.6287, 0.5808], ["H", "2i", 0.2615, 0.8723, 0.0582], ["H", "2i", 0.3276, 0.9225, 0.5032], ["H", "2i", 0.3659, 0.6038, 0.2574], ["H", "2i", 0.3934, 0.1426, 0.8957], ["H", "2i", 0.4023, 0.5224, 0.5831], ["H", "2i", 0.453, 0.7184, 0.6845], ["O", "2i", 0.0498, 0.3103, 0.6282], ["O", "2i", 0.4652, 0.722, 0.9375], ["O", "2i", 0.502, 0.7521, 0.3637], ["N", "2i", 0.0204, 0.2577, 0.1543], ["N", "2i", 0.0156, 0.2721, 0.881], ["N", "2i", 0.266, 0.4998, 0.1984], ["N", "2i", 0.2595, 0.5099, 0.7845], ["N", "2i", 0.3148, 0.0709, 0.8076]], "relaxed_in": "r²SCAN+rVV10", "starting_structure": "a measured one from the Crystallography Open Database"}, "values": {"filled_shells": {"C 2p": {"electrons_per_atom": 2.5, "centre_eV": -5.68, "lower_mark_eV": -9.6, "upper_mark_eV": -2.3}, "H 1s": {"electrons_per_atom": 0.6, "centre_eV": -5.92, "lower_mark_eV": -10.0, "upper_mark_eV": -3.5}, "O 2p": {"electrons_per_atom": 4.7, "centre_eV": -3.27, "lower_mark_eV": -6.9, "upper_mark_eV": -1.0}, "N 2p": {"electrons_per_atom": 3.6, "centre_eV": -5.42, "lower_mark_eV": -10.5, "upper_mark_eV": -1.3}}, "shares_within_0.3_eV_of_the_valence_band_top_percent": {"C 2p": 49, "N 2p": 26, "O 2p": 21, "H 1s": 2, "the rest": 1}, "shares_within_0.3_eV_of_the_conduction_band_bottom_percent": {"C 2p": 58, "N 2p": 22, "O 2p": 14, "H 1s": 2, "the rest": 5}, "shares_of_the_highest_filled_state_percent": {"C 2p": 54, "N 2p": 24, "O 2p": 18, "H 1s": 2, "the rest": 1}, "shares_of_the_lowest_empty_state_percent": {"C 2p": 57, "N 2p": 21, "O 2p": 15, "H 1s": 2, "the rest": 5}}, "ground_state": {"method": "r²SCAN+rVV10", "program": "our DFT code", "energy_above_hull_meV_per_atom": 132, "magnetic_order": "none"}, "notes_on_the_results": {"notes": ["What a shell has below the lowest energy that is counted, as in the 2s bands of N, O and F, is left out, so its count can be short. That limit may run through a band here, so the marks and centres of H 1s and N 2p may depend on it.", "The remaining notes are on the crystal's structure and ground state.", "Its volume ends 5% smaller than in the measured structure from which it began. The calculation leaves out thermal and zero-point expansion."]}, "run_times": {"this_property": ["Our DFT code, r²SCAN+rVV10 single point with density of states (60 atoms, 48 k-points, 392-point k-mesh for the density of states): 2.6 min on 16 vCPUs (Intel Xeon)."]}}